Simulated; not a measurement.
{"formula": "MgAl2TiO6", "space_group": "R3", "property": "point defect", "of": {"defect": "F on O's site", "site": ["O", "9b", 0.0552, 0.7004, 0.2782]}, "method": {"name": "HSE06 supercell at one k-point, with the atoms held where r²SCAN left them after a search in PBEsol, and corrected for its size", "program": "VASP 6.6.1, with our DFT code for the band gap and the permittivities, and pydefect 0.10.1 for the correction"}, "notes": ["Charges from +1 to −1 were calculated, in a supercell of 80 atoms whose images lie 9.8 Å apart. There, at one mean-value k-point, away from Γ, VASP relaxed eleven defect structures with PBEsol, and then, with r²SCAN, the best at each charge that the defect held. A relaxation stops, often at its first step in the second functional, once it is predicted to gain under 4 meV more in the first or 8 meV in the second, and that gain is counted. One that runs out of steps may have up to 50 meV left. The size correction (after Kumagai and Oba) uses a static permittivity of 13.8 to 15.0 by axis. Of two sites it is on the one that is lowest at a charge of +1, by 0.28 eV in PBEsol. Its other charges were started only there, and on another site its levels may differ.", "Only the nearest neighbours are listed, so longer bonds may be left out.", "In such a compound of Ti, HSE06's gap may be too wide as well as too narrow, and the levels' depths err with it.", "The remaining notes are on the crystal's structure and ground state.", "In a wide-gap oxide of Ti, V, Nb, Ta, Mo or W, the gap in r²SCAN is typically 0 to 15% below the measured edge of absorption, by our tests."], "caution": "Some of these results are doubtful; see the notes after them.", "structure": {"cell": {"a": 4.918, "c": 13.263}, "sites": [["Mg", "3a", 0, 0, 0], ["Al", "3a", 0, 0, 0.2132], ["Al", "3a", 0, 0, 0.7088], ["Ti", "3a", 0, 0, 0.5036], ["O", "9b", 0.03, 0.3474, 0.7814], ["O", "9b", 0.0552, 0.7004, 0.2782]], "relaxed_in": "r²SCAN", "starting_structure": "a calculated one from the Alexandria database"}, "values": {"host_band_gap_eV": 5.24, "stable_charges": [1, 0], "further_charges_may_be_stable": true, "transition_levels": [{"charges": "+1/0", "above_valence_band_eV": 4.07, "below_conduction_band_eV": 1.17}]}, "ground_state": {"method": "r²SCAN", "program": "our DFT code", "energy_above_hull_meV_per_atom": 46, "magnetic_order": "none"}, "notes_on_the_results": {"notes": ["VASP then ran HSE06 on two of the defect's structures and on the perfect cell, with the atoms held. Those are the states that were stable in r²SCAN or might become so, and the hybrid hasn't tested any other charge. The valence-band top is the perfect cell's highest level, moved by r²SCAN's step from its k-point to the true top, and the gap of 5.2 eV is HSE06's by our DFT code.", "As the Fermi level rises through the gap, the defect's charge goes from +1 to 0. (+1/0) lies 4.07 eV above the valence-band top and 1.17 eV below the conduction-band bottom. No negative state was found to be stable in the gap (but no starting structure put a second electron into the first one's distortion).", "Counting from the valence-band top, the study from r²SCAN's energies, in the same gap, has (+1/0) at 3.84 eV. That study's energy at a charge of 0 isn't plain r²SCAN's, whose self-interaction tends to spread a carrier. The trapped electron's energy is taken from its orbital, as calculated in the same structure without that carrier.", "At a charge of +1, it has 2 Al at 1.93 to 2.15 Å, 1 Mg at 2.03 Å and 1 Ti at 2.27 Å, where O had 2 Al at 1.84 to 1.95 Å, 1 Mg at 2.00 Å and 1 Ti at 2.04 Å. At a charge of 0, with one unpaired electron and 95% of the atoms' spin on one Ti, it has 2 Al at 1.90 to 2.23 Å, 1 Mg at 2.00 Å and 1 Ti at 2.22 Å, where O had 2 Al at 1.84 to 1.95 Å, 1 Mg at 2.00 Å and 1 Ti at 2.04 Å.", "With self-interaction taken out, the study in r²SCAN traps an electron 1.40 eV from the conduction-band bottom, at a charge of 0. Methods can differ by half an eV or more on such a carrier, even on one structure.", "At a charge of −1 the extra electrons spread widely from each of the search's usual starting structures that settled in PBEsol, whose conduction band lies too low. So four distorted starting structures were relaxed again at a k-point where that band lies 0.06 eV higher. None gave a settled structure with those electrons localised in the gap. A DX centre isn't ruled out."], "on_the_method": {"known_error": "Twenty donors' levels were 0.13 eV from measured ones on average, but the eight deeper than 0.1 eV were 0.3 off and the worst 1.2."}}, "run_times": {"this_property": ["Our DFT code, r²SCAN single point (10 atoms, 100 k-points): 6 s on 4 vCPUs (Intel Xeon).", "Our DFT code, HSE06 single point with band energies (10 atoms, 4×4×4 k-mesh, bands at 2 k-points): 18 s on 16 vCPUs (Intel Xeon).", "Our DFT code, r²SCAN single point with band energies (10 atoms, 6×6×6 k-mesh, bands at 4 k-points): 11 s on 4 vCPUs (Intel Xeon).", "Our DFT code, r²SCAN DFPT Γ-point phonons, permittivity and Born charges with their ground state (10 atoms, 100 k-points, further k-points of its own for the field's response): 15 s on 16 vCPUs (Intel Xeon).", "pydefect, finite-size charge corrections, 14 runs: 2 to 3 s each on 4 vCPUs, summing to 31 s.", "Its runs, timed or not, include those on the perfect crystal, and the semilocal search for the defect's structures."]}}